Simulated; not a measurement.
{"formula": "ZrSi2O6", "space_group": "C2/c", "property": "point defect", "of": {"defect": "P on Si's site"}, "method": {"name": "r²SCAN supercell at one k-point, searched from several starting structures in PBEsol, corrected for its size, and set against HSE06's band edges", "program": "VASP 6.6.1, with our DFT code for the band edges and the permittivity, and pydefect 0.10.1 for the correction"}, "notes": ["Charges from +1 to −3 were calculated, in a supercell of 72 atoms whose images lie 9.9 Å apart. There, at one mean-value k-point, away from Γ, VASP relaxed 23 defect structures with PBEsol, and then, with r²SCAN, the best at each charge that the defect held. A relaxation stops, often at its first step in the second functional, once it is predicted to gain under 4 meV more in the first or 8 meV in the second, and that gain is counted. One that runs out of steps may have up to 50 meV left. The size correction (after Kumagai and Oba) uses a static permittivity of 6.6 to 8.1 by axis.", "The remaining notes are on the crystal's structure and ground state.", "The gap in r²SCAN is typically 20 to 30% too narrow, by our tests."], "caution": "Some of these results are doubtful; see the notes after them.", "structure": {"cell": {"a": 9.901, "b": 9.202, "c": 5.373, "beta": 109.2}, "sites": [["Zr", "4e", 0, 0.1175, 0.25], ["Si", "8f", 0.2011, 0.4208, 0.2432], ["O", "8f", 0.1228, 0.0643, 0.6418], ["O", "8f", 0.1447, 0.2553, 0.2124], ["O", "8f", 0.1442, 0.4998, 0.9595]], "relaxed_in": "r²SCAN", "starting_structure": "a calculated one from the Alexandria database"}, "values": {"host_band_gap_eV": 6.79, "stable_charges": [1, 0, -1], "further_charges_may_be_stable": true, "transition_levels": [{"charges": "+1/0", "above_valence_band_eV": 5.03, "below_conduction_band_eV": 1.75, "kind": "electron localised at the defect"}, {"charges": "0/-1", "above_valence_band_eV": null, "below_conduction_band_eV": null}], "formation_energy_with_fermi_level_at_valence_band_top_eV": {"+1": -3.7, "0": 1.33, "-1": 7.74}, "formation_energy_with_fermi_level_in_mid_gap_eV": -0.3, "growth_for_these_energies": {"favours_the_defect": "most", "chemical_potentials_from_elements_at_0_K_eV": {"P": 0.0, "Si": -2.18}, "in_equilibrium_with": ["the phases into which the crystal would decompose, in its place", "elemental P", "solid SiO₂ from the Materials Project", "solid ZrSiO₄ from the Materials Project", "solid Zr₂O(PO₄)₂ from the Materials Project"]}, "unpaired_electrons": {"+1": 0, "0": 1, "-1": 0}, "capture_of_a_carrier": {"charge_before": 0, "captures": "hole", "zero_phonon_line_eV": 5.03, "relaxation_energy_eV": 1.11, "mean_phonon_energy_meV": 84, "huang_rhys_factor": 13.2, "classical_barrier_to_nonradiative_capture_eV": 3.49, "emission_peak_if_radiative_eV": 3.93, "emission_width_at_300_K_eV": 0.75}}, "ground_state": {"method": "r²SCAN", "program": "our DFT code", "energy_above_hull_meV_per_atom": 58, "magnetic_order": "none"}, "notes_on_the_results": {"notes": ["Aligned by the mean electrostatic potential, HSE06's valence-band top lies 0.82 eV below r²SCAN's, and its conduction-band bottom 0.38 eV above r²SCAN's, whose gap is 5.58 eV with the supercell's settings. Unless it is said below, a deep level stays put while those edges move, so its depth changes by that edge's shift.", "At the level (+1/0) the electron is localised on a single Zr (one with 6 O neighbours). Its energy is taken from the orbital that it fills, in the distorted cell with that orbital empty, since r²SCAN would spread it out, and moves with the conduction-band bottom from r²SCAN to HSE06. The level (0/−1) isn't settled, since if the localised electron comes out too deep, it comes out too near the conduction band. The crossing (+1/−1) doesn't depend on that, and lies 5.72 eV above the valence-band top.", "At a charge of +1, it has 4 O at 1.52 to 1.55 Å, where Si had 4 O at 1.61 to 1.65 Å. At a charge of −1, it has 3 O at 1.57 to 1.63 Å, where Si had 4 O at 1.61 to 1.65 Å (of which 1 O is now 2.51 Å away), and lies 0.4 Å off the site, and one O atom has moved 0.9 Å away from the defect's site. At a charge of −2, with one unpaired electron and 87% of the atoms' spin on two Zr, it has 3 O at 1.54 to 1.64 Å, where Si had 4 O at 1.61 to 1.65 Å (of which 1 O is now 2.54 Å away), and lies 0.4 Å off the site, and one O atom has moved 0.9 Å away from the defect's site. At a charge of 0 the defect has the localised electron. 76% of its orbital is on one Zr, with 9% on another Zr nearby. The first Zr's 6 bonds to O, of 1.96 to 2.23 Å, lengthen by between 0.03 and 0.12 Å.", "These energies put the crystal 58 meV per atom above its competing phases of other formulas, so it is taken as level with them, which narrows the chemical potentials' range or fixes them.", "At a charge of 0 the defect can capture a hole from the valence-band top, which frees 5.03 eV. The atoms then move, by 2.3 amu^½ Å in mass-weighted distance, and give 1.11 eV to phonons, so the emission peaks at 3.93 eV. Of that relaxation, 0.36 eV is the correction for the cell's size, mostly for the ions' polarisation beyond it. The motion and its forces are only those within the cell. By the forces that set off that motion, the phonons' mean energy is 84 meV, and so the Huang–Rhys factor is 13. That makes the band 0.72 eV wide at half its height in the cold, and 0.75 eV at 300 K. The two states' parabolas cross 3.5 eV up, which is the classical barrier to capture without light. Any error in HSE06's gap passes into these energies. Stiff modes rule the phonons' mean energy, so the Huang–Rhys factor is a lower bound. The hole is taken from its band's edge, though by this method it first traps itself in this crystal, by 0.84 eV, which would lower the zero-phonon line by as much. In our tests in GaN, this method's emission peaks were 0.15 to 0.9 eV too low.", "At a charge of +1 at least one starting structure didn't settle, or rearranged the whole cell, and is left out.", "At a charge of −2 the last electron lies on the host, is repelled by the defect, and is bound by less than the conduction-band bottom moves from r²SCAN to HSE06, so that charge isn't counted. By this method an electron also traps itself in the perfect crystal, by 0.96 eV, so no more than the rest of its depth binds it to the defect. Whether a charge more negative than −1 is stable isn't known, since that turns on an energy that this method can't give.", "These numbers aren't settled, and are only for information. With the Fermi level at the valence-band top, the formation energy came out at 14.19 eV at a charge of −2 and 21.19 eV at −3. Counted from the valence-band top, the runs put the level (0/−1) at 6.41 eV and the level (−1/−2) at 6.45 eV.", "O₂ is taken as no richer than at 1000 K and 1 bar, and all else is at 0 K. With the Fermi level less than 3.70 eV above the valence-band top its energy is below zero, so it would form until it had pushed the Fermi level back. No growth is in equilibrium with so unstable a crystal. Its own atoms' chemical potentials are on average 0.06 eV higher than those that are used, and one element's may be many times that, which would shift the formation energies, but not the levels.", "The charge 0 may not be stable, since its electron moves with a band edge that may lie far beyond HSE06's. Only the nearest neighbours are listed, so longer bonds may be left out. HSE06 often makes so wide a gap too narrow, by a few tenths of an eV or, in the widest, by over 2 eV, so levels may lie further from one edge or both than is given, and one just inside the true gap may be missed. The edges' error also passes into the formation energies of charged states, and of those with a shallow or localised carrier."], "on_the_method": {"known_error": "Twenty donors' levels were 0.15 eV from measured ones on average, but the seven deeper than 0.1 eV were 0.4 off and the worst 1.4; formation energies were 0.5 eV off for Schottky and Frenkel pairs, nearly all in halides, and a like calculation of neutral oxygen vacancies was 0.8 eV off."}}, "run_times": {"this_property": ["Our DFT code, r²SCAN single point (18 atoms, 45 k-points): 8 s on 4 vCPUs (Intel Xeon 6975P-C).", "Our DFT code, HSE06 single point with band energies (18 atoms, 24 k-points, bands at 3 k-points): 52 s on 16 vCPUs (Intel Xeon).", "Our DFT code, r²SCAN single point with band energies (18 atoms, 90 k-points, bands at 4 k-points): 53 s on 4 vCPUs (AMD EPYC 7R43).", "Our DFT code, r²SCAN DFPT Γ-point phonons, permittivity and Born charges with their ground state (18 atoms, 45 k-points, further k-points of its own for the field's response): 26 s on 16 vCPUs (AMD EPYC).", "pydefect, finite-size charge corrections, 31 runs: 2 to 3 s each on 4 vCPUs (AMD EPYC), summing to 73 s.", "Its runs, timed or not, include those on the perfect crystal, and any on an element, but not those behind its hull of competing phases."]}}